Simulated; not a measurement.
{"formula": "Cs2SrYbSb2", "space_group": "P-4m2", "property": "Mössbauer parameters", "of": {"nucleus": "121Sb"}, "method": {"name": "r²SCAN+rVV10", "program": "dft", "known_error": "In our tests its isomer shifts missed 16 measured ones by 0.5 mm/s on average, and its quadrupole couplings missed 83 measured ones of various elements, three of them Sb's, by 10% in the median."}, "notes": ["The parameters are for atoms at rest. Velocities are for the γ ray of 37.13 keV. The coupling is eQVzz, for the ground level's tabulated quadrupole moment Q of −543 mb (Stone, IAEA, INDC(NDS)-0833, 2021).", "The isomer shift is against InSb, from the density at the nucleus by a straight line that is fitted to the measured shifts of 16 sites. In our tests that line put InSb itself at +0.47 mm/s, and not at zero. How well it ranks similar crystals hasn't been tested.", "Spin–orbit coupling is left out, which can move the gradients at and beside Yb and Sb. In our tests it moved some heavy elements' by next to nothing, and Bi's in Bi₂Se₃ by over half.", "The remaining notes are on the crystal's structure and ground state.", "r²SCAN binds trivalent Yb too weakly, by about 0.6 eV for each Yb atom beyond its usual error, and divalent YbCl₂ by 0.4, in our tests against measurement.", "r²SCAN puts ytterbium's filled 4f states too high, so the real gap may be much wider than r²SCAN's.", "With spin–orbit coupling a gap in r²SCAN+rVV10 is usually too narrow, so it needn't be nearer the real one than the gap without."], "values": {"sites": {"Sb": {"isomer_shift_mm_per_s": 1.23, "quadrupole_coupling_mm_per_s": 3.02, "Vzz_1e21_V_per_m2": -6.88, "asymmetry": 0.12, "Vzz_axis": "at right angles to c"}}}, "structure": {"cell": {"a": 5.506, "c": 8.797}, "sites": [["Cs", "2g", 0, 0.5, 0.3676], ["Sr", "1a", 0, 0, 0], ["Yb", "1b", 0.5, 0.5, 0], ["Sb", "2g", 0, 0.5, 0.8075]], "relaxed_in": "r²SCAN+rVV10", "starting_structure": "a calculated one from the Open Quantum Materials Database"}, "ground_state": {"method": "r²SCAN+rVV10", "program": "dft", "energy_above_hull_meV_per_atom": 18, "magnetic_order": "none"}, "notes_on_the_results": {"notes": ["By Löwdin's projections, Sb's valence shell holds 1.50 s and 4.01 p electrons, of which the p orbital along the axis of Vzz holds 1.36 electrons, and the two across it 1.32 each on average. These counts move charge from anions to cations, so they compare only between sites with like neighbours, and to about 0.03 electron. In our tests an imbalance of under 0.2 electron followed the gradient poorly. In a few test crystals an s electron was worth about −19 mm/s of shift, and a p electron +1.", "The remaining notes are on the crystal's structure and ground state.", "Spin–orbit coupling takes the ground state's density of states at the Fermi level from 0.00 to 2.12 per eV per atom."]}, "run_times": {"this_property": ["r²SCAN+rVV10 single point with electric field gradients (6 atoms, 150 k-points): 37 s on 4 vCPUs (Intel Xeon).", "r²SCAN+rVV10 single point (6 atoms, 150 k-points): 49 s on 4 vCPUs (Intel Xeon).", "Together these used 5.7 vCPU-minutes."]}}